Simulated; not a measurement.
{"formula": "Y13Sc3", "space_group": "Amm2", "property": "orbital make-up of the electronic states", "method": {"name": "r²SCAN, with Löwdin's projections of the states", "program": "our DFT code", "known_error": "In our tests on 61 crystals, our DFT code and VASP agreed within 0.05 eV on a centre and 1 point on a share nine times in ten, but another choice of orbitals often changes a share by 10 to 60% of itself, and typically moves a centre by 0.1 eV, or by 0.3 for an early metal's d and 0.7 for a metal's p."}, "notes": ["Our DFT code projects the states on free atoms' orbitals, made orthogonal by Löwdin's method, and our own script averages over energy, so counts and shares are approximate.", "A shell's centre is the mean energy of the middle 80% of its filled states, over all its element's atoms, and its marks are the means around their 10% and 90% points. Its count includes its share of the bonds, so a formally empty shell has one too.", "Energies are from the Fermi level, and states are counted down to −17 eV. A shell may have gaps between its marks, so its centre is a mean and needn't be a level. Weight in a distant band can pull a mark far out, and the centre too.", "Densities of states are of both spins, and are converged to about 5%, except beside narrow peaks and in dips. Those at the Fermi level are averaged over about 0.1 eV, so beside a steep edge they take in its tail.", "The rest of the states lies in shells that aren't named, such as most elements' outer s, or in no orbital, as between the atoms. Most metals' empty p shells aren't projected on, so their neighbours' counts and shares take in part of that weight.", "The d shells of Y and Sc are wide enough to take in part of the neighbours' states, so their weight in the filled states and at the Fermi level can be too high.", "The remaining notes are on the crystal's structure and ground state.", "r²SCAN can give a metal moments that are too large, or that the real one lacks, and can choose the wrong order."], "values": {"filled_shells": {"Y 4d": {"electrons_per_atom": 2.1, "centre_eV": -0.99, "lower_mark_eV": -2.1, "upper_mark_eV": -0.3}, "Sc 3d": {"electrons_per_atom": 1.7, "centre_eV": -0.81, "lower_mark_eV": -1.8, "upper_mark_eV": -0.2}}, "states_at_the_fermi_level_per_eV_per_atom": 0.86, "mean_states_per_eV_per_atom_in_ranges_from_the_fermi_level": {"−1.5 to 0 eV": 1.22, "−0.3 to 0 eV": 0.93, "0 to 0.3 eV": 0.87, "0 to 1.5 eV": 1.58}, "shares_at_the_fermi_level_percent": {"Y 4d": 70, "Sc 3d": 17, "the rest": 12}, "states_at_the_fermi_level_per_eV_per_atom_of_its_element": {"Y 4d": 0.74, "Sc 3d": 0.8}}, "structure": {"cell": {"a": 7.168, "b": 11.552, "c": 12.378}, "sites": [["Y", "2a", 0, 0, 0], ["Y", "2a", 0, 0, 0.4947], ["Y", "2b", 0.5, 0, 0.0012], ["Y", "4c", 0.2505, 0, 0.7439], ["Y", "4d", 0, 0.2417, 0.168], ["Y", "4e", 0.5, 0.2465, 0.1642], ["Y", "8f", 0.2529, 0.2461, 0.4146], ["Sc", "2b", 0.5, 0, 0.493], ["Sc", "4c", 0.2558, 0, 0.2524]], "relaxed_in": "r²SCAN", "starting_structure": "a calculated one from the Alexandria database"}, "ground_state": {"method": "r²SCAN", "program": "our DFT code", "energy_above_hull_meV_per_atom": 27, "magnetic_order": "ferromagnetic"}, "notes_on_the_results": {"notes": ["Within 1.5 eV of the Fermi level the density of states, per eV and atom and averaged over about 0.1 eV, is highest (2.22) at +1.45 eV. Within 1.5 eV of the Fermi level it is lowest (0.79) at +0.10 eV."]}, "run_times": {"this_property": ["Our DFT code, r²SCAN single point with density of states (16 atoms, 5×5×5 k-mesh, 576-point k-mesh for the density of states, spin-polarised): 3.7 min on 16 vCPUs (AMD EPYC)."]}}